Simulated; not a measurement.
{"formula": "Zr3Ir2Cu", "space_group": "Cmmm", "property": "optical response and colour of a metal", "method": {"name": "r²SCAN", "program": "dft", "known_error": "In our tests on 21 metals, its reflectance near 633 nm missed the measured one by 4 percentage points in the median, but by 19 to 28 in copper, TiN and AuAl₂, and in an earlier test by 38 in VN."}, "notes": ["The spectrum is that of independent particles, without local fields or spin–orbit coupling. The free electrons' damping isn't calculated, but taken as 0.1 eV. The transitions between bands are smeared by 0.1 eV, and their lifetimes, which would smooth peaks and dips, are left out.", "A reflectance is a flat surface's at normal incidence, and the colour is that of its mirror reflection in daylight. They and ε are means over polarisations. The film is free-standing and has that mean ε, and the sunlight is AM1.5G. The sphere is far smaller than the wavelength, and a value for a range is a mean over photon energy. The dip is the lowest clear local minimum from 390 to 750 nm, and its place is only rough.", "The lowest plasmon is taken as the first energy at which ε₁ rises through zero with an ε₂ under 2, or under 5 if that zero is sharp. The strongest peak of energy loss can lie far higher. Over 8 eV ε₁ often grazes zero, so the plasmon can be many eV wide, and another zero could have counted. Its energy hasn't been tested against measurement."], "values": {"unscreened_plasma_energy_of_free_electrons_eV": 4.56, "least_unscreened_plasma_energy_over_polarisations_eV": 4.3, "polarisation_of_plasmon_and_onset": "none, as they are those of the mean ε", "lowest_plasmon_eV": 13.85, "interband_onset_eV": null, "reflectance_percent": {"450 nm": 33, "550 nm": 46, "633 nm": 59, "650 nm": 60}, "permittivity_at_633_nm": {"ε1": -6.4, "ε2": 13}, "dip_in_reflectance": {"wavelength_nm": 430, "reflectance_percent": 33}, "interband_ε2": {"0.5 eV": 73, "0.75 eV": 45, "1 eV": 39, "1.25 eV": 33, "1.5 eV": 23, "2 eV": 12, "3 eV": 8.7, "5 eV": 14}, "plasmonic_quality_−ε1/ε2_at_633_nm": 0.5, "colour_CIELAB": {"L*": 74, "a*": 6, "b*": 16, "C*": 17}, "sunlight_absorbed_by_an_opaque_piece_percent": 40, "daylight_through_a_10_nm_film_percent": 40, "width_of_hyperbolic_range_eV": 0.0, "absorption_of_a_small_sphere_in_water_um2_per_um3": {"400 to 700 nm": 19, "700 to 1350 nm": 4.8}, "mean_interband_ε2_from_800_to_2500_nm": 40}, "structure": {"cell": {"a": 4.616, "b": 13.912, "c": 6.606}, "sites": [["Zr", "4k", 0, 0, 0.2522], ["Zr", "8n", 0, 0.3333, 0.2504], ["Ir", "2b", 0.5, 0, 0], ["Ir", "2c", 0.5, 0, 0.5], ["Ir", "4i", 0, 0.1638, 0], ["Cu", "4j", 0, 0.174, 0.5]], "relaxed_in": "r²SCAN", "starting_structure": "a calculated one from the Alexandria database"}, "ground_state": {"method": "r²SCAN", "program": "dft", "energy_above_hull_meV_per_atom": 96, "magnetic_order": "none"}, "notes_on_the_results": {"notes": ["The free electrons' plasma energy is 4.56 eV (4.8 along a, 4.6 along b and 4.3 along c). The mean ε₁ first rises through zero at 2.39 eV, but with an ε₂ of 9.1 that is too damped to count as a plasmon. The lowest zero that is sharp, or has little loss, is the plasmon at 13.85 eV.", "Up to 8 eV, the mean ε₂ of the transitions between bands has a local peak of 19 at 4.1 eV. It is already over 1 at 0.3 eV, the lowest energy that is looked at, so no onset is given. A clear window, in which it stays under 1 just above the plasmon, is looked for only where the plasmon lies under 5 eV.", "At 633 nm, depending on the polarisation, it reflects 57% along a, 57% along b and 62% along c, a contrast of 5 points.", "Between 0.5 and 5 eV, a small sphere of it in water absorbs with its most prominent peak at 2.36 eV, where its cross-section for each volume is 24 μm² per μm³ and ε is −1.1 + 9.1i for the polarisation that absorbs most. By 5 eV that cross-section has risen further, to 39. The sphere's plasmon needs ε₁ near −3.5 and a small ε₂.", "From 4.42 eV to 4.58 eV, ε₁ is negative for one polarisation and positive for another, and that is the widest of several such stretches. But to count as hyperbolic it has to be larger in size than ε₂ in both, and no such range is 0.05 eV wide. Within that stretch it comes nearest at 4.48 eV, where ε is −0.71 + 17i along a, −0.20 + 17i along b and 0.57 + 16i along c."]}, "run_times": {"this_property": ["r²SCAN single point with independent-particle optics (12 atoms, 320 k-points, 80-point k-mesh for the optics, 204 bands, k·p interpolation between the k-points): 84 s on 4 vCPUs (AMD EPYC)."]}}